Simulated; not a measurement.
{"formula": "NaAgCl5", "space_group": "C2/c", "property": "plasma frequency and Fermi velocity", "method": {"name": "r²SCAN+rVV10", "program": "The DFT code and BoltzTraP2 26.3.1", "known_error": "In our tests on 28 metals, its plasma frequencies missed the measured ones by 13% in the median and were mostly too high, most of all in the magnets Fe and FeSn, at 1.7 and 2.6 times the measured."}, "notes": ["BoltzTraP2 interpolated the bands from 8490 irreducible k-points. The sums over the Fermi surface are at 300 K, without spin–orbit coupling. The plasma frequency is Drude's, unscreened. All electrons are taken to have one mean free path λ, which isn't calculated. Correlations that make electrons heavier are left out."], "caution": "Some of these results are doubtful; see the notes after them.", "values": {"plasma_frequency_eV": 1.42, "rms_fermi_velocity_1e5_m_per_s": 4.54, "resistivity_times_mean_free_path_1e-16_ohm_m2": 120, "lowest_plasma_frequency_eV": 0.21, "highest_plasma_frequency_eV": 2.39, "resistivity_times_mean_free_path_along_best_axis_1e-16_ohm_m2": 44.0, "resistivity_times_mean_free_path_along_worst_axis_1e-16_ohm_m2": null}, "structure": {"cell": {"a": 9.877, "b": 12.016, "c": 7.554, "beta": 114.98}, "sites": [["Na", "4e", 0, 0.052, 0.25], ["Ag", "4c", 0.25, 0.25, 0], ["Cl", "4e", 0, 0.7123, 0.25], ["Cl", "8f", 0.1803, 0.069, 0.0617], ["Cl", "8f", 0.2544, 0.169, 0.5429]], "relaxed_in": "r²SCAN+rVV10", "starting_structure": "a calculated one from the Alexandria database"}, "ground_state": {"method": "r²SCAN+rVV10", "program": "dft", "energy_above_hull_meV_per_atom": 83, "magnetic_order": "none"}, "notes_on_the_results": {"notes": ["The plasma frequency is 2.39 eV along [101], 0.55 along b and 0.21 at 17° from [10−1], with a root mean square of 1.42. On their own k-mesh, these sums have 0.11 states per eV and atom at the Fermi level.", "The resistivity times λ is 44.0 × 10⁻¹⁶ Ω m² along [101], 528 along b and 3100 at 17° from [10−1], with a harmonic mean of 120. A product of over 999 isn't given as a value, since it is only rough, and the k-mesh's noise can make it far too low.", "Its free electrons move almost only along one direction. Such a metal often opens a gap by a Peierls distortion, which needs a larger cell or less symmetry than the relaxation allows.", "In this method it has few carriers, whose number rests on a slight overlap of the bands, so these figures are only rough.", "The remaining notes are on the crystal's structure and ground state.", "The crystal's relaxation moved far from the starting structure.", "Started from a learned potential's guess instead, DFT relaxes the crystal into another form, with space group C2/c and 26.43 Å³ per atom, which is 14 meV per atom lower.", "Another structure of this formula, one from Alexandria in space group C2/c too but with its atoms arranged differently, lies 14 meV per atom below the crystal.", "The ground state's bands, in r²SCAN+rVV10, touch or overlap only slightly, and that functional can close a real gap."]}, "run_times": {"this_property": ["r²SCAN+rVV10 single point with band energies, 19 runs (14 atoms, 120 k-points): from 21 s (bands at 156 k-points) to 97 s (bands at 1,212 k-points) on 16 vCPUs (Intel Xeon), summing to 18 min.", "BoltzTraP2, band interpolation and Boltzmann transport, 5 runs (14 atoms, 2 bands): from 2 s (63 irreducible k-points) to 51 s (3,003 irreducible k-points) on 4 vCPUs (Intel Xeon), summing to 67 s.", "BoltzTraP2, band interpolation and Boltzmann transport (14 atoms, 2 bands, 8,490 irreducible k-points): 3.5 min on 32 vCPUs (AMD EPYC).", "Together these used 6.7 vCPU-hours."]}}